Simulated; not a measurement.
{"formula": "ZrV2", "space_group": "P6_3/mmc", "property": "electric field gradients and quadrupole couplings", "method": {"name": "r²SCAN", "program": "dft", "known_error": "In our tests on 74 crystals, none a known magnet or with a U, 83 quadrupole couplings lay typically 10% from the measured ones, but small ones can be far off, and in four salts with nearly degenerate d orbitals Fe's Mössbauer splittings were mostly 1.6 to 3 times too large."}, "notes": ["The gradients are for atoms at rest. Vzz is the tensor's principal value of largest size. A coupling is the size of eQVzz/h, for the isotope's tabulated quadrupole moment Q (Stone, IAEA, INDC(NDS)-0833, 2021). A site's number counts its element's sites in the structure's order.", "The gradients are those of the magnetic state, whose order, uneven filling of the orbitals or slight distortion can give a site a gradient or an asymmetry that the structure's symmetry forbids. Where it makes a site's atoms differ, the largest is given. An NQR line leaves out the hyperfine field of that order, which would split it.", "The remaining notes are on the crystal's structure and ground state.", "r²SCAN can give a metal moments that are too large, or that the real one lacks, and can choose the wrong order."], "caution": "Some of these results are doubtful; see the notes after them.", "structure": {"cell": {"a": 5.211, "c": 8.687}, "sites": [["Zr", "4f", "1/3", "2/3", 0.0649], ["V", "2a", 0, 0, 0], ["V", "6h", 0.8328, 0.6656, 0.25]], "relaxed_in": "r²SCAN", "starting_structure": "a calculated one from the Materials Project"}, "values": {"sites": {"Zr": {"Vzz_1e21_V_per_m2": -2.2, "asymmetry": 0.0, "isotope": "91Zr", "quadrupole_coupling_size_MHz": 9.35, "highest_NQR_line_MHz": 2.8}, "V1": {"Vzz_1e21_V_per_m2": 0.0}, "V2": {"Vzz_1e21_V_per_m2": -1.55, "asymmetry": 0.33, "Vzz_axis": "along c", "isotope": "51V", "quadrupole_coupling_size_MHz": 1.94, "highest_NQR_line_MHz": 0.412}}}, "ground_state": {"method": "r²SCAN", "program": "dft", "energy_above_hull_meV_per_atom": 48, "magnetic_order": "ferrimagnetic", "kind_of_order_is_decided_in_this_method": false}, "notes_on_the_results": {"notes": ["By Löwdin's projections, V2's d orbitals hold 3.98 electrons, and dxy + dx²−y² − (dxz + dyz)/2 − dz² is −0.05, with z along the axis of Vzz. These counts move charge from anions to cations, so they compare only between sites with like neighbours, and to about 0.03 electron. A positive imbalance makes Vzz more positive, but uneven p orbitals, which aren't counted, often outweigh it.", "At V1, Vzz is under 0.005 in size, and is counted as zero.", "At Zr, a coarser mesh of k-points may change the gradient by up to a quarter, or by 0.04 × 10²¹ V/m² where it is small.", "The remaining notes are on the crystal's structure and ground state.", "The magnetic order is undecided, since the lowest states are too close to rank with confidence."]}, "run_times": {"this_property": ["r²SCAN single point with electric field gradients, 2 runs (12 atoms, spin-polarised): 28 s (600 k-points) and 37 s (1,152 k-points) on 16 vCPUs (AMD EPYC).", "r²SCAN single point (12 atoms, 600 k-points, spin-polarised): 26 s on 16 vCPUs (AMD EPYC).", "Together these used 24 vCPU-minutes."]}}